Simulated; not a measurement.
{"formula": "Tl2NpPu2S6", "space_group": "C2/m", "property": "effective masses", "method": {"name": "r²SCAN+rVV10 without spin–orbit coupling or phonons, as the bare bands' conductivity masses, averaged over each edge's carriers at 300 K", "program": "The DFT code and BoltzTraP2 26.3.1"}, "notes": ["A carrier's mass is the harmonic mean over directions.", "The distance to the next band is the least at one k-point, among the states within 0.1 eV of the edge.", "A density-of-states mass is that of one band with both spins which would hold as many carriers.", "The moments are held in their order, which a real crystal may have lost at 300 K. Another order, even of nearly the same energy, can halve or double a heavy mass.", "Values are capped at 50 mₑ. A heavier mass is only rough, and the interpolation's noise can make it far too light.", "In reality an actinide's 5f bands are much changed by spin–orbit coupling and by correlation, which are left out, so the figures for any edge that is made of them are only a rough guide.", "Coordinates of k are in the reciprocal axes of the conventional cell.", "The remaining notes are on the crystal's structure and ground state.", "A partly filled 5f shell has several states in r²SCAN, and a calculation can end in one that is up to 0.1 eV per atom above the lowest, with another gap and another ranking of the magnetic orders.", "The ground state's moments on neptunium and plutonium are the spins alone, without the orbital moments that spin–orbit coupling brings. The real moments on neptunium and plutonium, and their order, may be quite different, or they may vanish.", "r²SCAN+rVV10 can choose the wrong magnetic order, or give one to a crystal that really has none."], "caution": "Some of these results are doubtful; see the notes after them.", "structure": {"cell": {"a": 7.09, "b": 12.168, "c": 7.722, "beta": 108.01}, "sites": [["Tl", "4g", 0, 0.1691, 0], ["Np", "2c", 0, 0, 0.5], ["Pu", "4h", 0, 0.3338, 0.5], ["S", "4i", 0.255, 0, 0.3022], ["S", "8j", 0.2284, 0.1638, 0.6967]], "relaxed_in": "r²SCAN+rVV10", "starting_structure": "a calculated one from the Alexandria database"}, "values": {"electron_mass_mₑ": 6.3, "electron_masses_by_direction_mₑ": {"at 2° from a": 4.0, "along b": 4.8, "at 2° from the normal to the ab plane": 49}, "electron_density_of_states_mass_mₑ": 6.8, "effective_density_of_conduction_states_at_300_K_per_cm3": 4.4e+20, "conduction_bottom_at": "Γ", "distance_to_the_next_conduction_band_of_its_spin_eV": 0.01, "distance_to_the_conduction_bottom_of_the_other_spin_eV": 0.86, "hole_mass_mₑ": 24, "hole_masses_by_direction_mₑ": {"at 3° from a": 15, "along b": 18, "at 3° from the normal to the ab plane": "over 50"}, "hole_density_of_states_mass_mₑ": 15, "effective_density_of_valence_states_at_300_K_per_cm3": 1.5e+21, "valence_top_at": "zone-boundary point k = (0.5, 0.5, 0)", "distance_to_the_next_valence_band_of_its_spin_eV": 0.01, "distance_to_the_valence_top_of_the_other_spin_eV": 0.94}, "ground_state": {"method": "r²SCAN+rVV10", "program": "dft", "energy_above_hull_meV_per_atom": 46, "magnetic_order": "ferromagnetic", "kind_of_order_is_decided_in_this_method": false}, "notes_on_the_results": {"notes": ["Holes, whose edge lies at the zone-boundary point k = (0.5, 0.5, 0): 15.4 mₑ at 3° from a, 18.3 along b and 150 at 3° from the normal to the ab plane, with a harmonic mean of 23.8. Their density-of-states mass, that of one band with both spins which would hold as many carriers as all their valleys do, is 15.1 mₑ. At the edge's own wavevector, the next band of its spin lies 0.06 eV lower. Among the states within 0.1 eV of the edge, that vertical distance falls to about 0.01 eV. The other spin's edge lies about 0.94 eV lower.", "HSE06 puts the conduction bottom at zone-boundary point k = (0, 1, 0.5), so the electrons' masses may differ from these.", "The gap of these bands, 0.58 eV, is well under HSE06's, 1.80, so their edges may be other states than the real ones, or have other shapes.", "A check of the slopes at some points suggests that the interpolation makes the electrons about 12% too heavy.", "A check of the slopes at some points suggests that the interpolation makes the holes about 12% too heavy.", "The remaining notes are on the crystal's structure and ground state.", "The magnetic order is undecided, since the states that were compared may fill their orbitals differently.", "r²SCAN puts the filled 5f levels of neptunium and plutonium too high and the empty ones too low, so the real gap may be much wider than r²SCAN's. The ground state leaves out spin–orbit coupling, which may narrow or close its gap."], "on_the_method": {"known_error": "We have no test on magnets or on bands as narrow as its electrons' and holes', whose masses depend strongly on the functional, and whose real carriers often hop as small polarons."}}, "run_times": {"this_property": ["r²SCAN+rVV10 single point with band energies, 6 runs (11 atoms, 135 k-points, spin-polarised): from 5.1 min (bands at 270 k-points) to 10 min (bands at 320 k-points) on 16 vCPUs (Intel Xeon), summing to 43 min.", "BoltzTraP2, band interpolation and Boltzmann transport (11 atoms, 12 bands, 580 irreducible k-points): 8 s on 4 vCPUs (Intel Xeon).", "Together these used 11 vCPU-hours."]}}